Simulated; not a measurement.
{"formula": "BaMn2As2", "space_group": "I4/mmm", "property": "sound speeds, the Debye temperature, and rough estimates of the thermal conductivity", "method": {"name": "Christoffel's equation for sound, starting from the crystal as relaxed in LDA", "program": "dft", "run_in": "LDA", "by_quantity": ["Debye temperature, longitudinal speed of sound, transverse speed of sound: LDA, from the elastic constants"], "in_general": "The elastic constants, from strained cells in the ground state's own method, give the speeds and the Debye temperature. Cahill's model gives the conductivity of a glass, and Slack's formula a rough one for the crystal, with no scattering calculated and the anharmonicity guessed from Poisson's ratio. In our test on 51 measured crystals, with r²SCAN's elastic constants, Slack's was typically off by a factor of 2.6, either way. The ground state's own program gives the stresses. Our own scripts fit the elastic constants to them, and apply the published formulas."}, "values": {"longitudinal_sound_speed_of_a_polycrystal_in_km/s": 4.57, "shear_sound_speed_of_a_polycrystal_in_km/s": 2.45, "Debye_mean_of_the_sound_speeds_in_km/s": 2.69, "highest_sound_speed_in_any_direction_in_km/s": 5.02, "lowest_sound_speed_in_any_direction_in_km/s": 1.85, "acoustic_impedance_of_a_polycrystal_in_MRayl": 32.1, "Debye_temperature_from_the_elastic_constants_in_K": 302, "least_lattice_thermal_conductivity_at_300_K_by_Cahill's_model_in_W/(m_K)": 0.69, "lattice_thermal_conductivity_at_300_K_by_Slack's_formula_in_W/(m_K)": null}, "structure": {"cell": {"a": 3.79, "c": 13.073}, "sites": [["Ba", "2a", 0, 0, 0], ["Mn", "4d", 0, 0.5, 0.25], ["As", "4e", 0, 0, 0.3547]], "relaxed_in": "LDA", "starting_structure": "a calculated one from the Materials Project"}, "notes_on_the_results": {"notes": ["Sound, from the elastic constants by the DFT code's LDA: in a polycrystal 4.57 km/s lengthwise and 2.45 in shear, from a bulk modulus of 90.5 GPa, a shear modulus of 42.2 GPa and a density of 7.02 g/cm³. Its acoustic impedance is 32.1 MRayl.", "The three waves' speeds in km/s are 4.26, 3.23 and 2.77 along a; 4.08, 2.77 and 2.77 along c. Over all directions they range from 1.85 to 5.02.", "Debye temperature: 302 K, from a mean speed of 2.69 km/s, which is over the single crystal's directions and weights the slowest waves most.", "Cahill's model gives 0.69 W/(m K) at 300 K for the conductivity that its lattice would have as a glass, which is roughly the least that it could have.", "In LDA it is a metal, whose electrons carry and scatter heat, so Slack's estimate is left out."]}, "run_times": {"this_calculation": ["LDA relaxation in a fixed cell for the elastic constants, 5 runs (5 atoms, 18×18×18 k-mesh, spin-polarised): from 47 s (3 steps) to 9.7 min (5 steps) on 16 vCPUs, summing to 24 min."]}}